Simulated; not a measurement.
{"formula": "CuCo(PO4)2", "space_group": "P2_1/m", "property": "Bader charges", "method": {"name": "r²SCAN+U (U = 3 eV on Cu and 2.3 eV on Co), with Bader's analysis of the density", "program": "our DFT code", "known_error": "In our tests on over 100 crystals, our DFT code's and VASP's mean charges of an element differed by 0.01 e in the median, and by about 0.3 e at most, in perchlorates, where our DFT code's match a calculation with all the electrons."}, "notes": ["Sites are numbered by element in the order of the structure's list, and are given only where an element's atoms differ by 0.05 e or more.", "A Bader charge is not an oxidation state: in a salt it's usually smaller, and in an alloy it also counts how the atoms share the space.", "Our own script averages the atoms' charges, and gives any maximum of the density on a bond between two like atoms of a non-metal or metalloid to those atoms.", "The remaining notes are on the crystal's structure and ground state.", "In our tests on oxides, the gap in r²SCAN with a U missed measured ones by 0.5 eV on average, and was about as often too wide as too narrow.", "r²SCAN+U can choose the wrong magnetic order, or give one to a crystal that really has none."], "values": {"mean_charges_e": {"Cu": 1.39, "Co": 1.84, "P": 3.87, "O": -1.37}, "charges_of_unlike_sites_e": {"O1": -1.47, "O2": -1.27, "O3": -1.42, "O4": -1.36, "O5": -1.33, "O6": -1.4}, "mean_basin_volumes_Å3": {"Cu": 10.2, "Co": 8.2, "P": 2.8, "O": 14.7}}, "structure": {"cell": {"a": 4.887, "b": 5.86, "c": 10.012, "beta": 95.73}, "sites": [["Cu", "2e", 0.1437, 0.25, 0.1928], ["Co", "2e", 0.4409, 0.25, 0.7057], ["P", "2e", 0.6062, 0.25, 0.4006], ["P", "2e", 0.9515, 0.25, 0.8919], ["O", "2e", 0.2513, 0.25, 0.8732], ["O", "2e", 0.2891, 0.25, 0.366], ["O", "2e", 0.6565, 0.25, 0.5522], ["O", "2e", 0.9035, 0.25, 0.0413], ["O", "4f", 0.2255, 0.5557, 0.1814], ["O", "4f", 0.2712, 0.537, 0.6623]], "relaxed_in": "r²SCAN+U (U = 3 eV on Cu and 2.3 eV on Co)", "starting_structure": "a calculated one from the Alexandria database"}, "ground_state": {"method": "r²SCAN+U", "program": "our DFT code", "energy_above_hull_meV_per_atom": 105, "magnetic_order": "antiferromagnetic", "kind_of_order_is_decided_in_this_method": false}, "run_times": {"this_property": ["Our DFT code, r²SCAN+U single point with Bader charges (48 atoms, 75 k-points, spin-polarised): 2.1 min on 16 vCPUs (AMD EPYC)."]}}